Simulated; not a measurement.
{"series": "Capture at the levels of C_O–v_O in α-quartz SiO₂", "what_changes": "the charge", "about": "These values are gathered from the members' own records, and the series may have further members that aren't given here. A pair of members is compared in the methods that have both. The methods disagree on it if two put it in opposite orders, each by more than any stated margin, and it's otherwise too close to tell if one is within that margin. Signs are counted likewise. A percentage is null where the mean size is within the margin. Agreement between methods doesn't show that they're right.", "quantities": [{"quantity": "the level above the valence band, in eV"}, {"quantity": "the mean of the two charges' relaxation energies, in eV"}, {"quantity": "the classical barrier to capturing an electron, in eV, where the level is in the gap and the curves give one under 2.5"}, {"quantity": "the classical barrier to capturing a hole, in eV, where the level is in the gap and the curves give one under 2.5"}]}